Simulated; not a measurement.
{"material": "amorphous Si₀.₆B₀.₄O₁.₈ on 4H-SiC", "family": "amorphous insulators on GaN and silicon carbide", "design": {"channel": "4H-SiC", "host": "Si", "guest": "B", "share": 0.4, "nitrogen": 0}, "what": "one periodic stack of amorphous Si₀.₆B₀.₄O₁.₈ and 4H-SiC(0001), with two interfaces", "formula": "B16C120H24O84Si144", "method": "Quenched from the melt with the learned potential PET-MAD, and partly relaxed in r²SCAN with the channel's inner planes held. The barriers use this stack's line-up, HSE06 edges for the channel, and dielectric-dependent PBE0 edges for the vibrating glass. The channel is two mirrored halves, whose backs are capped with hydrogen and face each other across a gap.", "check_against_measurements": {"summary": "Barriers for holes were compared with 18 photoemission values from three groups, mostly of simple oxides on GaN. A change of insulator within one group's values was 0.63 eV off, against 1.03 eV for predicting no change, but among the metal oxides alone it was hardly better than predicting no change. Barriers for electrons failed the same check (1.6 eV off, no better than no change), and oxynitrides, the interface's own dipole and the other properties are unchecked.", "properties": {"barrier for holes": {"bar": "missed, with an error in a change of 0.63 eV, where 0.5 was allowed and predicting no change gives 1.03", "least_change_taken_as_resolved": "0.65 eV"}}, "failed": {"barrier for electrons": "an error in a change of 1.63 eV, against a bar of 0.50 and 1.60 for predicting no change"}}, "known_limit": "Against 12 measured cases on GaN and SiC, ten of this method's conduction edges were within about 0.8 eV, as often high as low. MgO's was about 3 eV too low, and that of an oxide of Al and Ti 1.5 eV too high. So a change in the barrier for electrons between insulators was no better than predicting none.", "caveats": ["By our own rule, a cell is partly crystallised if its cations' strongest Bragg peak is over half a perfect crystal's. Glassy ones have 0.15 to 0.4 of it, and some lie between.", "The hybrid's gaps of these glasses can miss those of real films by about 2 eV either way. Silica's is 9.9 eV against a measured 8.9 (Afanas'ev and Stesmans, 2000), and MgO's barriers on GaN are 2.3 eV for holes and 0.1 for electrons, against a measured 1.2 and 2.8 (Supardan and colleagues, 2019)."], "against_photoemission": "This very pair wasn't compared. In the check's SiO₂ on 4H-SiC, the insulator's conduction edge over the channel's valence edge is 0.13 eV above one group's measured value, and the barrier for holes is 0.88 eV above one group's measured value. This design may miss by another amount.", "quench_ps": 13.8, "partly_crystallised": false, "strongest_bragg_peak_of_the_cations": 0.175, "barriers_ev": {"electrons": 3.758, "holes": 3.5}, "r2scan_gap_at_one_k_point_ev": 1.763, "largest_force_left_ev_angstrom": 0.077, "structure_from_learned_potential": {"lattice_angstrom": [[9.228, 5.328, 0.0], [-9.228, 5.328, 0.0], [0.0, 0.0, 46.167]], "sites_fractional": [["Si", 0.9967, 0.5081, 0.595], ["Si", 0.1641, 0.8356, 0.5927], ["Si", 0.9978, 0.0026, 0.592], ["Si", 0.1677, 0.3346, 0.5916], ["Si", 0.3234, 0.6657, 0.5964], ["Si", 0.3321, 0.166, 0.5905], ["Si", 0.4961, 0.4971, 0.5931], ["Si", 0.6623, 0.8298, 0.5978], ["Si", 0.5053, 0.0087, 0.5963], ["Si", 0.6667, 0.3341, 0.5931], ["Si", 0.8307, 0.6691, 0.5919], ["Si", 0.837, 0.1644, 0.5916], ["C", 0.1638, 0.6683, 0.5799], ["C", 0.3354, 0.9997, 0.5806], ["C", 0.1647, 0.1669, 0.5779], ["C", 0.3328, 0.5048, 0.58], ["C", 0.497, 0.8343, 0.5841], ["C", 0.5007, 0.334, 0.5787], ["C", 0.662, 0.6667, 0.5813], ["C", 0.8267, 0.9931, 0.5794], ["C", 0.6695, 0.168, 0.5801], ["C", 0.8309, 0.5013, 0.5796], ["C", 0.9988, 0.8364, 0.5789], ["C", 0.0008, 0.3395, 0.581], ["Si", 0.1662, 0.6664, 0.5392], ["Si", 0.3341, 0.9994, 0.5392], ["Si", 0.1661, 0.1666, 0.538], ["Si", 0.3333, 0.5015, 0.5391], ["Si", 0.4996, 0.8336, 0.5407], ["Si", 0.5005, 0.3339, 0.5384], ["Si", 0.6656, 0.6672, 0.5395], ["Si", 0.831, 0.9974, 0.5389], ["Si", 0.6667, 0.1664, 0.5391], ["Si", 0.8331, 0.4999, 0.5389], ["Si", 0.9999, 0.834, 0.5386], ["Si", 0.0003, 0.3353, 0.5393], ["C", 0.1667, 0.5, 0.5255], ["C", 0.3333, 0.8333, 0.5255], ["C", 0.1667, 1.0, 0.5255], ["C", 0.3333, 0.3333, 0.5255], ["C", 0.5, 0.6667, 0.5255], ["C", 0.5, 0.1667, 0.5255], ["C", 0.6667, 0.5, 0.5255], ["C", 0.8333, 0.8333, 0.5255], ["C", 0.6667, 1.0, 0.5255], ["C", 0.8333, 0.3333, 0.5255], ["C", 0.0, 0.6667, 0.5255], ["C", 0.0, 0.1667, 0.5255], ["Si", 0.1667, 0.5, 0.4845], ["Si", 0.3333, 0.8333, 0.4845], ["Si", 0.1667, 1.0, 0.4845], ["Si", 0.3333, 0.3333, 0.4845], ["Si", 0.5, 0.6667, 0.4845], ["Si", 0.5, 0.1667, 0.4845], ["Si", 0.6667, 0.5, 0.4845], ["Si", 0.8333, 0.8333, 0.4845], ["Si", 0.6667, 1.0, 0.4845], ["Si", 0.8333, 0.3333, 0.4845], ["Si", 0.0, 0.6667, 0.4845], ["Si", 0.0, 0.1667, 0.4845], ["C", 0.1667, 0.6667, 0.4709], ["C", 0.3333, 0.0, 0.4709], ["C", 0.1667, 0.1667, 0.4709], ["C", 0.3333, 0.5, 0.4709], ["C", 0.5, 0.8333, 0.4709], ["C", 0.5, 0.3333, 0.4709], ["C", 0.6667, 0.6667, 0.4709], ["C", 0.8333, 0.0, 0.4709], ["C", 0.6667, 0.1667, 0.4709], ["C", 0.8333, 0.5, 0.4709], ["C", 0.0, 0.8333, 0.4709], ["C", 0.0, 0.3333, 0.4709], ["Si", 0.1667, 0.6667, 0.43], ["Si", 0.3333, 0.0, 0.43], ["Si", 0.1667, 0.1667, 0.43], ["Si", 0.3333, 0.5, 0.43], ["Si", 0.5, 0.8333, 0.43], ["Si", 0.5, 0.3333, 0.43], ["Si", 0.6667, 0.6667, 0.43], ["Si", 0.8333, 0.0, 0.43], ["Si", 0.6667, 0.1667, 0.43], ["Si", 0.8333, 0.5, 0.43], ["Si", 0.0, 0.8333, 0.43], ["Si", 0.0, 0.3333, 0.43], ["C", 1.0, 0.5, 0.4165], ["C", 0.1667, 0.8333, 0.4165], ["C", 0.0, 0.0, 0.4165], ["C", 0.1667, 0.3333, 0.4165], ["C", 0.3333, 0.6667, 0.4165], ["C", 0.3333, 0.1667, 0.4165], ["C", 0.5, 0.5, 0.4165], ["C", 0.6667, 0.8333, 0.4165], ["C", 0.5, 1.0, 0.4165], ["C", 0.6667, 0.3333, 0.4165], ["C", 0.8333, 0.6667, 0.4165], ["C", 0.8333, 0.1667, 0.4165], ["Si", 1.0, 0.5, 0.3754], ["Si", 0.1667, 0.8333, 0.3754], ["Si", 0.0, 0.0, 0.3754], ["Si", 0.1667, 0.3333, 0.3754], ["Si", 0.3333, 0.6667, 0.3754], ["Si", 0.3333, 0.1667, 0.3754], ["Si", 0.5, 0.5, 0.3754], ["Si", 0.6667, 0.8333, 0.3754], ["Si", 0.5, 1.0, 0.3754], ["Si", 0.6667, 0.3333, 0.3754], ["Si", 0.8333, 0.6667, 0.3754], ["Si", 0.8333, 0.1667, 0.3754], ["C", 0.1667, 0.6667, 0.3618], ["C", 0.3333, 0.0, 0.3618], ["C", 0.1667, 0.1667, 0.3618], ["C", 0.3333, 0.5, 0.3618], ["C", 0.5, 0.8333, 0.3618], ["C", 0.5, 0.3333, 0.3618], ["C", 0.6667, 0.6667, 0.3618], ["C", 0.8333, 0.0, 0.3618], ["C", 0.6667, 0.1667, 0.3618], ["C", 0.8333, 0.5, 0.3618], ["C", 0.0, 0.8333, 0.3618], ["C", 0.0, 0.3333, 0.3618], ["H", 0.1667, 0.6667, 0.3386], ["H", 0.3333, 0.0, 0.3386], ["H", 0.1667, 0.1667, 0.3386], ["H", 0.3333, 0.5, 0.3386], ["H", 0.5, 0.8333, 0.3386], ["H", 0.5, 0.3333, 0.3386], ["H", 0.6667, 0.6667, 0.3386], ["H", 0.8333, 0.0, 0.3386], ["H", 0.6667, 0.1667, 0.3386], ["H", 0.8333, 0.5, 0.3386], ["H", 0.0, 0.8333, 0.3386], ["H", 0.0, 0.3333, 0.3386], ["Si", 0.001, 0.5009, 0.9998], ["Si", 0.1644, 0.8355, 0.0001], ["Si", 0.002, 0.0029, 0.0011], ["Si", 0.1669, 0.3381, 0.0002], ["Si", 0.3366, 0.6698, 0.9991], ["Si", 0.3391, 0.176, 0.9999], ["Si", 0.5024, 0.5093, 0.9995], ["Si", 0.6659, 0.8332, 0.9998], ["Si", 0.5012, 0.001, 0.0072], ["Si", 0.6604, 0.3367, 0.9986], ["Si", 0.8376, 0.6748, 0.9994], ["Si", 0.8397, 0.173, 0.9992], ["C", 0.1684, 0.67, 0.0124], ["C", 0.3343, 0.0037, 0.0128], ["C", 0.1699, 0.171, 0.013], ["C", 0.3339, 0.5035, 0.0137], ["C", 0.5006, 0.8353, 0.0148], ["C", 0.501, 0.3406, 0.014], ["C", 0.6704, 0.6704, 0.014], ["C", 0.8333, 0.0034, 0.0126], ["C", 0.6687, 0.1711, 0.012], ["C", 0.8321, 0.5018, 0.0116], ["C", 0.0019, 0.8367, 0.0152], ["C", 0.0007, 0.3361, 0.015], ["Si", 0.1667, 0.6666, 0.054], ["Si", 0.3326, 0.0004, 0.0551], ["Si", 0.1675, 0.168, 0.0543], ["Si", 0.3331, 0.5003, 0.0543], ["Si", 0.4999, 0.8328, 0.0555], ["Si", 0.5003, 0.3356, 0.0545], ["Si", 0.6677, 0.6671, 0.0545], ["Si", 0.8335, 0.0005, 0.0541], ["Si", 0.668, 0.1682, 0.0547], ["Si", 0.8327, 0.5005, 0.0537], ["Si", 0.9997, 0.8333, 0.0551], ["Si", 0.0004, 0.3338, 0.0549], ["C", 0.1667, 0.5, 0.0681], ["C", 0.3333, 0.8333, 0.0681], ["C", 0.1667, 1.0, 0.0681], ["C", 0.3333, 0.3333, 0.0681], ["C", 0.5, 0.6667, 0.0681], ["C", 0.5, 0.1667, 0.0681], ["C", 0.6667, 0.5, 0.0681], ["C", 0.8333, 0.8333, 0.0681], ["C", 0.6667, 1.0, 0.0681], ["C", 0.8333, 0.3333, 0.0681], ["C", 0.0, 0.6667, 0.0681], ["C", 0.0, 0.1667, 0.0681], ["Si", 0.1667, 0.5, 0.1091], ["Si", 0.3333, 0.8333, 0.1091], ["Si", 0.1667, 1.0, 0.1091], ["Si", 0.3333, 0.3333, 0.1091], ["Si", 0.5, 0.6667, 0.1091], ["Si", 0.5, 0.1667, 0.1091], ["Si", 0.6667, 0.5, 0.1091], ["Si", 0.8333, 0.8333, 0.1091], ["Si", 0.6667, 1.0, 0.1091], ["Si", 0.8333, 0.3333, 0.1091], ["Si", 0.0, 0.6667, 0.1091], ["Si", 0.0, 0.1667, 0.1091], ["C", 0.1667, 0.6667, 0.1227], ["C", 0.3333, 0.0, 0.1227], ["C", 0.1667, 0.1667, 0.1227], ["C", 0.3333, 0.5, 0.1227], ["C", 0.5, 0.8333, 0.1227], ["C", 0.5, 0.3333, 0.1227], ["C", 0.6667, 0.6667, 0.1227], ["C", 0.8333, 0.0, 0.1227], ["C", 0.6667, 0.1667, 0.1227], ["C", 0.8333, 0.5, 0.1227], ["C", 0.0, 0.8333, 0.1227], ["C", 0.0, 0.3333, 0.1227], ["Si", 0.1667, 0.6667, 0.1636], ["Si", 0.3333, 0.0, 0.1636], ["Si", 0.1667, 0.1667, 0.1636], ["Si", 0.3333, 0.5, 0.1636], ["Si", 0.5, 0.8333, 0.1636], ["Si", 0.5, 0.3333, 0.1636], ["Si", 0.6667, 0.6667, 0.1636], ["Si", 0.8333, 0.0, 0.1636], ["Si", 0.6667, 0.1667, 0.1636], ["Si", 0.8333, 0.5, 0.1636], ["Si", 0.0, 0.8333, 0.1636], ["Si", 0.0, 0.3333, 0.1636], ["C", 1.0, 0.5, 0.1771], ["C", 0.1667, 0.8333, 0.1771], ["C", 0.0, 0.0, 0.1771], ["C", 0.1667, 0.3333, 0.1771], ["C", 0.3333, 0.6667, 0.1771], ["C", 0.3333, 0.1667, 0.1771], ["C", 0.5, 0.5, 0.1771], ["C", 0.6667, 0.8333, 0.1771], ["C", 0.5, 1.0, 0.1771], ["C", 0.6667, 0.3333, 0.1771], ["C", 0.8333, 0.6667, 0.1771], ["C", 0.8333, 0.1667, 0.1771], ["Si", 1.0, 0.5, 0.2182], ["Si", 0.1667, 0.8333, 0.2182], ["Si", 0.0, 0.0, 0.2182], ["Si", 0.1667, 0.3333, 0.2182], ["Si", 0.3333, 0.6667, 0.2182], ["Si", 0.3333, 0.1667, 0.2182], ["Si", 0.5, 0.5, 0.2182], ["Si", 0.6667, 0.8333, 0.2182], ["Si", 0.5, 1.0, 0.2182], ["Si", 0.6667, 0.3333, 0.2182], ["Si", 0.8333, 0.6667, 0.2182], ["Si", 0.8333, 0.1667, 0.2182], ["C", 0.1667, 0.6667, 0.2318], ["C", 0.3333, 0.0, 0.2318], ["C", 0.1667, 0.1667, 0.2318], ["C", 0.3333, 0.5, 0.2318], ["C", 0.5, 0.8333, 0.2318], ["C", 0.5, 0.3333, 0.2318], ["C", 0.6667, 0.6667, 0.2318], ["C", 0.8333, 0.0, 0.2318], ["C", 0.6667, 0.1667, 0.2318], ["C", 0.8333, 0.5, 0.2318], ["C", 0.0, 0.8333, 0.2318], ["C", 0.0, 0.3333, 0.2318], ["H", 0.1667, 0.6667, 0.255], ["H", 0.3333, 0.0, 0.255], ["H", 0.1667, 0.1667, 0.255], ["H", 0.3333, 0.5, 0.255], ["H", 0.5, 0.8333, 0.255], ["H", 0.5, 0.3333, 0.255], ["H", 0.6667, 0.6667, 0.255], ["H", 0.8333, 0.0, 0.255], ["H", 0.6667, 0.1667, 0.255], ["H", 0.8333, 0.5, 0.255], ["H", 0.0, 0.8333, 0.255], ["H", 0.0, 0.3333, 0.255], ["O", 0.0407, 0.6529, 0.8083], ["O", 0.9914, 0.543, 0.6302], ["Si", 0.2893, 0.2351, 0.843], ["O", 0.8142, 0.4217, 0.8046], ["O", 0.7691, 0.6413, 0.7251], ["Si", 0.5782, 0.1384, 0.7591], ["Si", 0.3634, 0.2211, 0.7785], ["O", 0.0036, 0.4836, 0.9647], ["O", 0.7071, 0.9582, 0.685], ["O", 0.2042, 0.4605, 0.8163], ["Si", 0.0091, 0.8524, 0.9518], ["O", 0.9855, 0.0316, 0.7403], ["O", 0.6308, 0.8477, 0.8348], ["O", 0.3549, 0.195, 0.8707], ["Si", 0.8239, 0.1264, 0.6855], ["Si", 0.9803, 0.8259, 0.886], ["B", 0.0754, 0.3815, 0.8315], ["B", 0.6554, 0.662, 0.7181], ["O", 0.8619, 0.1999, 0.9641], ["O", 0.9958, 0.0224, 0.6274], ["O", 0.1868, 0.3244, 0.6266], ["O", 0.3743, 0.566, 0.9183], ["O", 0.6172, 0.4276, 0.8731], ["O", 0.0317, 0.8872, 0.9181], ["O", 0.4549, 0.7693, 0.6743], ["O", 0.2638, 0.762, 0.783], ["B", 0.2252, 0.8535, 0.8551], ["O", 0.9763, 0.8469, 0.7754], ["Si", 0.4969, 0.6648, 0.9463], ["O", 0.059, 0.3037, 0.7611], ["O", 0.2798, 0.5323, 0.751], ["O", 0.2476, 0.4966, 0.6786], ["Si", 0.6181, 0.8051, 0.6694], ["O", 0.5663, 0.6538, 0.7412], ["Si", 0.6166, 0.1926, 0.6516], ["O", 0.8443, 0.678, 0.627], ["O", 0.4837, 0.2932, 0.9215], ["O", 0.5286, 0.0431, 0.6318], ["O", 0.6575, 0.8165, 0.634], ["O", 0.6773, 0.1674, 0.8336], ["O", 0.3097, 0.2849, 0.6717], ["B", 0.9011, 0.5553, 0.8163], ["O", 0.1463, 0.3384, 0.965], ["Si", 0.9492, 0.3497, 0.8847], ["B", 0.0021, 0.0151, 0.8412], ["B", 0.1397, 0.4529, 0.7612], ["O", 0.5205, 0.2401, 0.7725], ["O", 0.5182, 0.83, 0.7836], ["O", 0.9459, 0.9719, 0.8144], ["O", 0.1064, 0.8604, 0.7245], ["O", 0.9789, 0.7318, 0.6741], ["Si", 0.9899, 0.6916, 0.6413], ["O", 0.5047, 0.5291, 0.9646], ["O", 0.8622, 0.1521, 0.6259], ["Si", 0.6652, 0.114, 0.8671], ["Si", 0.7913, 0.2599, 0.8079], ["O", 0.4436, 0.9747, 0.7614], ["O", 0.0154, 0.357, 0.9165], ["O", 0.4111, 0.4348, 0.7152], ["O", 0.8384, 0.6711, 0.8907], ["B", 0.8841, 0.8634, 0.794], ["O", 0.8301, 0.183, 0.8789], ["O", 0.0722, 0.5241, 0.7709], ["O", 0.1961, 0.709, 0.687], ["O", 0.6662, 0.3253, 0.6284], ["B", 0.5597, 0.8261, 0.8605], ["Si", 0.7897, 0.5298, 0.871], ["B", 0.343, 0.4933, 0.824], ["Si", 0.414, 0.5025, 0.7466], ["O", 0.3638, 0.6804, 0.9648], ["O", 0.8683, 0.1782, 0.7185], ["O", 0.866, 0.7047, 0.9642], ["O", 0.9509, 0.2875, 0.817], ["O", 0.3868, 0.38, 0.7705], ["O", 0.4701, 0.6898, 0.8712], ["O", 0.0061, 0.991, 0.966], ["Si", 0.5876, 0.7615, 0.8047], ["O", 0.7592, 0.2153, 0.6692], ["O", 0.6259, 0.3205, 0.9636], ["O", 0.4617, 0.5962, 0.8098], ["O", 0.645, 0.6953, 0.6896], ["O", 0.7233, 0.1737, 0.7777], ["O", 0.1405, 0.8248, 0.6278], ["Si", 0.5078, 0.2727, 0.8879], ["O", 0.3581, 0.408, 0.844], ["O", 0.2899, 0.6533, 0.6315], ["O", 0.636, 0.8106, 0.9661], ["O", 0.3342, 0.898, 0.8404], ["B", 0.4926, 0.2707, 0.9497], ["O", 0.949, 0.9252, 0.8647], ["Si", 0.328, 0.3156, 0.6384], ["O", 0.4712, 0.4676, 0.6283], ["B", 0.802, 0.5385, 0.7167], ["O", 0.3338, 0.1775, 0.6255], ["O", 0.604, 0.1724, 0.7249], ["O", 0.2352, 0.0876, 0.7603], ["B", 0.9459, 0.1055, 0.6402], ["O", 0.9451, 0.5722, 0.7176], ["O", 0.1144, 0.1531, 0.8456], ["B", 0.4778, 0.6621, 0.9], ["Si", 0.2745, 0.3765, 0.6941], ["O", 0.9633, 0.1348, 0.6688], ["O", 0.7372, 0.7779, 0.7916], ["O", 0.8465, 0.5969, 0.8389], ["B", 0.1295, 0.648, 0.787], ["O", 0.1129, 0.8078, 0.872], ["O", 0.0764, 0.4095, 0.8604], ["O", 0.1392, 0.2671, 0.7121], ["O", 0.8724, 0.4476, 0.8828], ["B", 0.4065, 0.8515, 0.7765], ["Si", 0.0793, 0.9545, 0.7497], ["Si", 0.2899, 0.6562, 0.6674], ["O", 0.3283, 0.1889, 0.8125], ["B", 0.6102, 0.2643, 0.7038], ["O", 0.6002, 0.7447, 0.9165], ["Si", 0.01, 0.1919, 0.7343], ["Si", 0.0083, 0.3441, 0.9506], ["O", 0.3643, 0.1891, 0.9649], ["Si", 0.0653, 0.7241, 0.7025], ["O", 0.5828, 0.9451, 0.8752], ["O", 0.5801, 0.1729, 0.8865], ["O", 0.6935, 0.4103, 0.7066], ["O", 0.5284, 0.2072, 0.6787], ["O", 0.1495, 0.8454, 0.965]]}, "structure_after_r2scan": {"lattice_angstrom": [[9.228, 5.328, 0.0], [-9.228, 5.328, 0.0], [0.0, 0.0, 46.167]], "sites_fractional": [["Si", 0.9977, 0.5036, 0.5943], ["Si", 0.1643, 0.8322, 0.5925], ["Si", 0.9982, 0.9999, 0.5918], ["Si", 0.1675, 0.332, 0.5915], ["Si", 0.3255, 0.6628, 0.5957], ["Si", 0.3317, 0.1629, 0.5907], ["Si", 0.4952, 0.4922, 0.5936], ["Si", 0.6631, 0.8259, 0.597], ["Si", 0.5039, 0.0041, 0.596], ["Si", 0.6673, 0.3288, 0.5943], ["Si", 0.8312, 0.6654, 0.5922], ["Si", 0.8372, 0.1618, 0.5918], ["C", 0.1652, 0.6657, 0.5797], ["C", 0.3348, 0.997, 0.5805], ["C", 0.1651, 0.1645, 0.5778], ["C", 0.3333, 0.5017, 0.58], ["C", 0.4979, 0.8317, 0.5837], ["C", 0.5018, 0.3305, 0.5793], ["C", 0.6621, 0.6622, 0.5814], ["C", 0.827, 0.9909, 0.5793], ["C", 0.6694, 0.1645, 0.5803], ["C", 0.83, 0.497, 0.5799], ["C", 0.9987, 0.8336, 0.579], ["C", 0.0007, 0.3362, 0.5806], ["Si", 0.1664, 0.6661, 0.5392], ["Si", 0.3339, 0.999, 0.5392], ["Si", 0.1662, 0.1661, 0.5381], ["Si", 0.3335, 0.501, 0.5392], ["Si", 0.4998, 0.8332, 0.5406], ["Si", 0.5011, 0.3335, 0.5389], ["Si", 0.6655, 0.666, 0.5396], ["Si", 0.831, 0.9971, 0.5389], ["Si", 0.6669, 0.166, 0.5393], ["Si", 0.8325, 0.4989, 0.5392], ["Si", 0.9998, 0.8337, 0.5387], ["Si", 0.0004, 0.3348, 0.5392], ["C", 0.1667, 0.5, 0.5255], ["C", 0.3333, 0.8333, 0.5255], ["C", 0.1667, 1.0, 0.5255], ["C", 0.3333, 0.3333, 0.5255], ["C", 0.5, 0.6667, 0.5255], ["C", 0.5, 0.1667, 0.5255], ["C", 0.6667, 0.5, 0.5255], ["C", 0.8333, 0.8333, 0.5255], ["C", 0.6667, 1.0, 0.5255], ["C", 0.8333, 0.3333, 0.5255], ["C", 0.0, 0.6667, 0.5255], ["C", 0.0, 0.1667, 0.5255], ["Si", 0.1667, 0.5, 0.4845], ["Si", 0.3333, 0.8333, 0.4845], ["Si", 0.1667, 1.0, 0.4845], ["Si", 0.3333, 0.3333, 0.4845], ["Si", 0.5, 0.6667, 0.4845], ["Si", 0.5, 0.1667, 0.4845], ["Si", 0.6667, 0.5, 0.4845], ["Si", 0.8333, 0.8333, 0.4845], ["Si", 0.6667, 1.0, 0.4845], ["Si", 0.8333, 0.3333, 0.4845], ["Si", 0.0, 0.6667, 0.4845], ["Si", 0.0, 0.1667, 0.4845], ["C", 0.1667, 0.6667, 0.4709], ["C", 0.3333, 0.0, 0.4709], ["C", 0.1667, 0.1667, 0.4709], ["C", 0.3333, 0.5, 0.4709], ["C", 0.5, 0.8333, 0.4709], ["C", 0.5, 0.3333, 0.4709], ["C", 0.6667, 0.6667, 0.4709], ["C", 0.8333, 0.0, 0.4709], ["C", 0.6667, 0.1667, 0.4709], ["C", 0.8333, 0.5, 0.4709], ["C", 0.0, 0.8333, 0.4709], ["C", 0.0, 0.3333, 0.4709], ["Si", 0.1667, 0.6667, 0.43], ["Si", 0.3333, 0.0, 0.43], ["Si", 0.1667, 0.1667, 0.43], ["Si", 0.3333, 0.5, 0.43], ["Si", 0.5, 0.8333, 0.43], ["Si", 0.5, 0.3333, 0.43], ["Si", 0.6667, 0.6667, 0.43], ["Si", 0.8333, 0.0, 0.43], ["Si", 0.6667, 0.1667, 0.43], ["Si", 0.8333, 0.5, 0.43], ["Si", 0.0, 0.8333, 0.43], ["Si", 0.0, 0.3333, 0.43], ["C", 1.0, 0.5, 0.4165], ["C", 0.1667, 0.8333, 0.4165], ["C", 0.0, 0.0, 0.4165], ["C", 0.1667, 0.3333, 0.4165], ["C", 0.3333, 0.6667, 0.4165], ["C", 0.3333, 0.1667, 0.4165], ["C", 0.5, 0.5, 0.4165], ["C", 0.6667, 0.8333, 0.4165], ["C", 0.5, 1.0, 0.4165], ["C", 0.6667, 0.3333, 0.4165], ["C", 0.8333, 0.6667, 0.4165], ["C", 0.8333, 0.1667, 0.4165], ["Si", 1.0, 0.5, 0.3754], ["Si", 0.1667, 0.8333, 0.3754], ["Si", 0.0, 0.0, 0.3754], ["Si", 0.1667, 0.3333, 0.3754], ["Si", 0.3333, 0.6667, 0.3754], ["Si", 0.3333, 0.1667, 0.3754], ["Si", 0.5, 0.5, 0.3754], ["Si", 0.6667, 0.8333, 0.3754], ["Si", 0.5, 1.0, 0.3754], ["Si", 0.6667, 0.3333, 0.3754], ["Si", 0.8333, 0.6667, 0.3754], ["Si", 0.8333, 0.1667, 0.3754], ["C", 0.1667, 0.6667, 0.3618], ["C", 0.3333, 0.0, 0.3618], ["C", 0.1667, 0.1667, 0.3618], ["C", 0.3333, 0.5, 0.3618], ["C", 0.5, 0.8333, 0.3618], ["C", 0.5, 0.3333, 0.3618], ["C", 0.6667, 0.6667, 0.3618], ["C", 0.8333, 0.0, 0.3618], ["C", 0.6667, 0.1667, 0.3618], ["C", 0.8333, 0.5, 0.3618], ["C", 0.0, 0.8333, 0.3618], ["C", 0.0, 0.3333, 0.3618], ["H", 0.1667, 0.6667, 0.3386], ["H", 0.3333, 0.0, 0.3386], ["H", 0.1667, 0.1667, 0.3386], ["H", 0.3333, 0.5, 0.3386], ["H", 0.5, 0.8333, 0.3386], ["H", 0.5, 0.3333, 0.3386], ["H", 0.6667, 0.6667, 0.3386], ["H", 0.8333, 0.0, 0.3386], ["H", 0.6667, 0.1667, 0.3386], ["H", 0.8333, 0.5, 0.3386], ["H", 0.0, 0.8333, 0.3386], ["H", 0.0, 0.3333, 0.3386], ["Si", 0.0007, 0.4987, 0.9995], ["Si", 0.1631, 0.833, 0.9998], ["Si", 0.001, 0.0003, 0.0005], ["Si", 0.167, 0.3359, 0.0005], ["Si", 0.3358, 0.6669, 0.9994], ["Si", 0.3387, 0.1732, 0.9997], ["Si", 0.5005, 0.505, 0.0001], ["Si", 0.6647, 0.8313, 0.9993], ["Si", 0.5005, 0.999, 0.0071], ["Si", 0.6605, 0.334, 0.9989], ["Si", 0.8357, 0.6715, 0.9996], ["Si", 0.8393, 0.1707, 0.9993], ["C", 0.1676, 0.668, 0.0123], ["C", 0.3331, 0.0011, 0.0128], ["C", 0.1691, 0.1683, 0.0128], ["C", 0.333, 0.5008, 0.0142], ["C", 0.5003, 0.8339, 0.0147], ["C", 0.5005, 0.3377, 0.0142], ["C", 0.6691, 0.6685, 0.0139], ["C", 0.8328, 0.001, 0.0124], ["C", 0.6686, 0.169, 0.0122], ["C", 0.832, 0.4997, 0.0116], ["C", 0.0008, 0.8348, 0.0151], ["C", 0.0004, 0.3345, 0.015], ["Si", 0.1664, 0.6662, 0.0539], ["Si", 0.3323, 0.9997, 0.055], ["Si", 0.1675, 0.1674, 0.0541], ["Si", 0.3328, 0.4997, 0.0545], ["Si", 0.4999, 0.8327, 0.0554], ["Si", 0.5001, 0.3351, 0.0545], ["Si", 0.6677, 0.667, 0.0543], ["Si", 0.8333, 0.9999, 0.0539], ["Si", 0.6679, 0.1675, 0.0548], ["Si", 0.8326, 0.5, 0.0536], ["Si", 0.9995, 0.833, 0.0549], ["Si", 0.0004, 0.3335, 0.0548], ["C", 0.1667, 0.5, 0.0681], ["C", 0.3333, 0.8333, 0.0681], ["C", 0.1667, 1.0, 0.0681], ["C", 0.3333, 0.3333, 0.0681], ["C", 0.5, 0.6667, 0.0681], ["C", 0.5, 0.1667, 0.0681], ["C", 0.6667, 0.5, 0.0681], ["C", 0.8333, 0.8333, 0.0681], ["C", 0.6667, 1.0, 0.0681], ["C", 0.8333, 0.3333, 0.0681], ["C", 0.0, 0.6667, 0.0681], ["C", 0.0, 0.1667, 0.0681], ["Si", 0.1667, 0.5, 0.1091], ["Si", 0.3333, 0.8333, 0.1091], ["Si", 0.1667, 1.0, 0.1091], ["Si", 0.3333, 0.3333, 0.1091], ["Si", 0.5, 0.6667, 0.1091], ["Si", 0.5, 0.1667, 0.1091], ["Si", 0.6667, 0.5, 0.1091], ["Si", 0.8333, 0.8333, 0.1091], ["Si", 0.6667, 1.0, 0.1091], ["Si", 0.8333, 0.3333, 0.1091], ["Si", 0.0, 0.6667, 0.1091], ["Si", 0.0, 0.1667, 0.1091], ["C", 0.1667, 0.6667, 0.1227], ["C", 0.3333, 0.0, 0.1227], ["C", 0.1667, 0.1667, 0.1227], ["C", 0.3333, 0.5, 0.1227], ["C", 0.5, 0.8333, 0.1227], ["C", 0.5, 0.3333, 0.1227], ["C", 0.6667, 0.6667, 0.1227], ["C", 0.8333, 0.0, 0.1227], ["C", 0.6667, 0.1667, 0.1227], ["C", 0.8333, 0.5, 0.1227], ["C", 0.0, 0.8333, 0.1227], ["C", 0.0, 0.3333, 0.1227], ["Si", 0.1667, 0.6667, 0.1636], ["Si", 0.3333, 0.0, 0.1636], ["Si", 0.1667, 0.1667, 0.1636], ["Si", 0.3333, 0.5, 0.1636], ["Si", 0.5, 0.8333, 0.1636], ["Si", 0.5, 0.3333, 0.1636], ["Si", 0.6667, 0.6667, 0.1636], ["Si", 0.8333, 0.0, 0.1636], ["Si", 0.6667, 0.1667, 0.1636], ["Si", 0.8333, 0.5, 0.1636], ["Si", 0.0, 0.8333, 0.1636], ["Si", 0.0, 0.3333, 0.1636], ["C", 1.0, 0.5, 0.1771], ["C", 0.1667, 0.8333, 0.1771], ["C", 0.0, 0.0, 0.1771], ["C", 0.1667, 0.3333, 0.1771], ["C", 0.3333, 0.6667, 0.1771], ["C", 0.3333, 0.1667, 0.1771], ["C", 0.5, 0.5, 0.1771], ["C", 0.6667, 0.8333, 0.1771], ["C", 0.5, 1.0, 0.1771], ["C", 0.6667, 0.3333, 0.1771], ["C", 0.8333, 0.6667, 0.1771], ["C", 0.8333, 0.1667, 0.1771], ["Si", 1.0, 0.5, 0.2182], ["Si", 0.1667, 0.8333, 0.2182], ["Si", 0.0, 0.0, 0.2182], ["Si", 0.1667, 0.3333, 0.2182], ["Si", 0.3333, 0.6667, 0.2182], ["Si", 0.3333, 0.1667, 0.2182], ["Si", 0.5, 0.5, 0.2182], ["Si", 0.6667, 0.8333, 0.2182], ["Si", 0.5, 1.0, 0.2182], ["Si", 0.6667, 0.3333, 0.2182], ["Si", 0.8333, 0.6667, 0.2182], ["Si", 0.8333, 0.1667, 0.2182], ["C", 0.1667, 0.6667, 0.2318], ["C", 0.3333, 0.0, 0.2318], ["C", 0.1667, 0.1667, 0.2318], ["C", 0.3333, 0.5, 0.2318], ["C", 0.5, 0.8333, 0.2318], ["C", 0.5, 0.3333, 0.2318], ["C", 0.6667, 0.6667, 0.2318], ["C", 0.8333, 0.0, 0.2318], ["C", 0.6667, 0.1667, 0.2318], ["C", 0.8333, 0.5, 0.2318], ["C", 0.0, 0.8333, 0.2318], ["C", 0.0, 0.3333, 0.2318], ["H", 0.1667, 0.6667, 0.255], ["H", 0.3333, 0.0, 0.255], ["H", 0.1667, 0.1667, 0.255], ["H", 0.3333, 0.5, 0.255], ["H", 0.5, 0.8333, 0.255], ["H", 0.5, 0.3333, 0.255], ["H", 0.6667, 0.6667, 0.255], ["H", 0.8333, 0.0, 0.255], ["H", 0.6667, 0.1667, 0.255], ["H", 0.8333, 0.5, 0.255], ["H", 0.0, 0.8333, 0.255], ["H", 0.0, 0.3333, 0.255], ["O", 0.0383, 0.6248, 0.8058], ["O", 0.9938, 0.5348, 0.6296], ["Si", 0.2928, 0.1863, 0.8448], ["O", 0.8236, 0.3837, 0.8058], ["O", 0.7783, 0.6241, 0.7181], ["Si", 0.5885, 0.0982, 0.7605], ["Si", 0.3768, 0.1841, 0.7804], ["O", 0.0045, 0.4794, 0.9644], ["O", 0.7353, 0.9249, 0.6863], ["O", 0.2207, 0.4207, 0.8168], ["Si", 0.003, 0.8441, 0.9514], ["O", 0.0443, 0.0447, 0.7298], ["O", 0.6381, 0.8214, 0.8336], ["O", 0.3679, 0.1456, 0.8707], ["Si", 0.8237, 0.0977, 0.687], ["Si", 0.9763, 0.7889, 0.8863], ["B", 0.0911, 0.3449, 0.8319], ["B", 0.6529, 0.6277, 0.7141], ["O", 0.8624, 0.1965, 0.9641], ["O", 0.9957, 0.0194, 0.6271], ["O", 0.1835, 0.3208, 0.6265], ["O", 0.3764, 0.577, 0.9184], ["O", 0.6244, 0.3863, 0.872], ["O", 0.0149, 0.8665, 0.9174], ["O", 0.4736, 0.7887, 0.672], ["O", 0.267, 0.7293, 0.7832], ["B", 0.2319, 0.8058, 0.8599], ["O", 0.9737, 0.8407, 0.7684], ["Si", 0.4981, 0.6562, 0.9469], ["O", 0.0792, 0.2683, 0.7622], ["O", 0.2981, 0.5009, 0.7563], ["O", 0.3082, 0.5145, 0.6776], ["Si", 0.6233, 0.7874, 0.6681], ["O", 0.5683, 0.6049, 0.7386], ["Si", 0.613, 0.1758, 0.6528], ["O", 0.8481, 0.6727, 0.6273], ["O", 0.4892, 0.2622, 0.9207], ["O", 0.5212, 0.0333, 0.6316], ["O", 0.6608, 0.8065, 0.6329], ["O", 0.6926, 0.1314, 0.8352], ["O", 0.288, 0.264, 0.6718], ["B", 0.9036, 0.5222, 0.8155], ["O", 0.1475, 0.3347, 0.9654], ["Si", 0.9638, 0.3198, 0.884], ["B", 0.003, 0.9682, 0.8407], ["B", 0.1559, 0.4181, 0.7644], ["O", 0.5309, 0.1937, 0.7767], ["O", 0.5108, 0.7657, 0.7833], ["O", 0.9622, 0.9427, 0.8126], ["O", 0.1258, 0.842, 0.7231], ["O", 0.9865, 0.714, 0.6742], ["Si", 0.9935, 0.6824, 0.6409], ["O", 0.4997, 0.519, 0.9652], ["O", 0.8657, 0.1527, 0.6261], ["Si", 0.6841, 0.0809, 0.8689], ["Si", 0.8041, 0.2236, 0.809], ["O", 0.4613, 0.932, 0.7621], ["O", 0.0222, 0.3473, 0.9168], ["O", 0.3827, 0.37, 0.7185], ["O", 0.848, 0.6264, 0.8916], ["B", 0.8917, 0.8403, 0.7913], ["O", 0.8495, 0.1499, 0.8804], ["O", 0.0814, 0.4847, 0.7728], ["O", 0.2042, 0.6884, 0.6864], ["O", 0.6694, 0.3124, 0.6299], ["B", 0.5784, 0.7953, 0.8605], ["Si", 0.796, 0.493, 0.8693], ["B", 0.3569, 0.4503, 0.8263], ["Si", 0.4208, 0.4593, 0.7483], ["O", 0.3646, 0.6742, 0.9653], ["O", 0.8636, 0.1414, 0.7207], ["O", 0.8617, 0.698, 0.9644], ["O", 0.9651, 0.2531, 0.8177], ["O", 0.4123, 0.3476, 0.7729], ["O", 0.4991, 0.6587, 0.8713], ["O", 0.0028, 0.9848, 0.9654], ["Si", 0.5948, 0.7189, 0.8056], ["O", 0.7416, 0.1706, 0.6711], ["O", 0.6277, 0.314, 0.9639], ["O", 0.4832, 0.553, 0.8143], ["O", 0.6199, 0.6549, 0.6867], ["O", 0.7362, 0.1359, 0.7787], ["O", 0.1417, 0.8184, 0.6276], ["Si", 0.5197, 0.2336, 0.8879], ["O", 0.3597, 0.3586, 0.8465], ["O", 0.2972, 0.6491, 0.631], ["O", 0.6334, 0.8082, 0.9655], ["O", 0.3355, 0.8223, 0.8456], ["B", 0.4952, 0.2567, 0.9496], ["O", 0.9323, 0.8658, 0.8617], ["Si", 0.3213, 0.3082, 0.639], ["O", 0.4666, 0.4591, 0.6288], ["B", 0.8115, 0.5164, 0.7164], ["O", 0.3303, 0.1726, 0.6257], ["O", 0.5974, 0.1331, 0.7261], ["O", 0.2535, 0.0585, 0.7604], ["B", 0.9488, 0.1046, 0.6401], ["O", 0.9555, 0.5533, 0.7174], ["O", 0.1189, 0.0982, 0.849], ["B", 0.4951, 0.6416, 0.9008], ["Si", 0.2742, 0.3694, 0.6944], ["O", 0.9684, 0.1328, 0.6687], ["O", 0.7459, 0.7437, 0.7916], ["O", 0.8476, 0.5657, 0.8376], ["B", 0.1333, 0.6141, 0.7869], ["O", 0.1231, 0.7874, 0.8756], ["O", 0.0949, 0.3719, 0.861], ["O", 0.1204, 0.3128, 0.7088], ["O", 0.8826, 0.4098, 0.8774], ["B", 0.4115, 0.8053, 0.7768], ["Si", 0.1, 0.945, 0.7458], ["Si", 0.3122, 0.659, 0.6664], ["O", 0.3268, 0.1438, 0.8135], ["B", 0.6126, 0.2365, 0.7067], ["O", 0.6159, 0.7019, 0.9183], ["Si", 0.0253, 0.1856, 0.7316], ["Si", 0.0098, 0.3391, 0.9509], ["O", 0.3657, 0.1838, 0.9647], ["Si", 0.0747, 0.7039, 0.7018], ["O", 0.6045, 0.9119, 0.8767], ["O", 0.5987, 0.1395, 0.8886], ["O", 0.7033, 0.3781, 0.713], ["O", 0.534, 0.1985, 0.6808], ["O", 0.1456, 0.8411, 0.9647]]}, "definitions": "The barrier for holes is the channel's valence edge less the insulator's, and that for electrons is the insulator's conduction edge less the channel's. By our own rule, the glass's valence edge passes over one filled level for every 20 anions, which in oxides usually puts it 0.2 to 0.7 eV under the highest, and with nitrogen can put it further. Its conduction edge passes over up to as many empty levels that are spread over fewer than ten atoms.", "run_times": ["r²SCAN and HSE06 on the channel's crystal (8 atoms): 8 s on 16 vCPUs (Intel Xeon).", "melt, quench and vibrations of the glass with PET-MAD, 6 runs (126 atoms): 2,717 to 3,313 s each on 4 vCPUs (AMD EPYC).", "r²SCAN relaxation of the glass in the DFT code, 6 runs (126 atoms): 132 to 753 s each on 16 vCPUs (AMD EPYC, Intel Xeon).", "levels of the glass in the DFT code, once with HSE06 and twice with dielectric-dependent PBE0, 6 runs (126 atoms): 256 to 640 s each on 16 vCPUs (AMD EPYC, Intel Xeon).", "melt and quench of the insulator on the channel with PET-MAD, 10 runs (292 atoms): 776 to 1,796 s each on 16 vCPUs (AMD EPYC, Intel Xeon).", "r²SCAN relaxation of the stack in the DFT code, 10 runs (388 atoms): 142 to 260 s each on 16 vCPUs (AMD EPYC, Intel Xeon)."]}